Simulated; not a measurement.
{"formula": "Cs2ThTe3", "space_group": "C2/m", "property": "Bader charges", "method": {"name": "r²SCAN+rVV10, with Bader's analysis of the density", "program": "our DFT code", "known_error": "In our tests on over 100 crystals, our DFT code's and VASP's mean charges of an element differed by 0.01 e in the median, and by about 0.3 e at most, in perchlorates, where our DFT code's match a calculation with all the electrons."}, "notes": ["A Bader charge is not an oxidation state: in a salt it's usually smaller, and in an alloy it also counts how the atoms share the space.", "Our own script averages the atoms' charges, and gives any maximum of the density on a bond between two like atoms of a non-metal or metalloid to those atoms.", "The values leave out spin–orbit coupling.", "The remaining notes are on the crystal's structure and ground state.", "The gap in r²SCAN+rVV10 is typically 20 to 30% too narrow, by our tests.", "With spin–orbit coupling a gap in r²SCAN+rVV10 is usually too narrow, so it needn't be nearer the real one than the gap without."], "values": {"mean_charges_e": {"Cs": 0.76, "Th": 2.08, "Te": -1.2}, "mean_basin_volumes_Å3": {"Cs": 41.0, "Th": 25.0, "Te": 53.5}}, "structure": {"cell": {"a": 8.427, "b": 14.518, "c": 9.257, "beta": 107.7}, "sites": [["Cs", "2a", 0, 0, 0], ["Cs", "2d", 0, 0.5, 0.5], ["Cs", "4g", 0, 0.3529, 0], ["Th", "4h", 0, 0.1687, 0.5], ["Te", "4i", 0.1848, 0, 0.6958], ["Te", "8j", 0.2379, 0.1919, 0.2944]], "relaxed_in": "r²SCAN+rVV10", "starting_structure": "a calculated one, made by putting other elements into a structure from the Materials Project or the Crystallography Open Database and relaxing it with the learned potential PET-OMat"}, "ground_state": {"method": "r²SCAN+rVV10", "program": "our DFT code", "energy_above_hull_meV_per_atom": 0, "magnetic_order": "none"}, "run_times": {"this_property": ["Our DFT code, r²SCAN+rVV10 single point with Bader charges (12 atoms, 84 k-points): 21 s on 16 vCPUs (Intel Xeon)."]}}